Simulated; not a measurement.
{"formula": "K3Au5In", "space_group": "Imma", "property": "relaxed structure and formation energy", "method": {"name": "r²SCAN", "program": "dft", "known_error": "On alloys and other crystals with few anions or none in our tests, it missed measured formation enthalpies by 0.05 eV per atom and volumes by 1.5% on average. Its competing phases and elements may have used any of our builds. Put on one zero, their energies agreed within 0.13 meV per atom in nine of ten, but about one magnetic run in fifty ended in another state."}, "notes": ["A learned potential took the relaxation's first steps, and DFT finished it. No distortion of lower symmetry was looked for, except any that an order of spins or orbitals brings, so the crystal may be unstable against one.", "The values with spin–orbit coupling rest on a further run, with no atom moved. All the others leave it out.", "The hull is built from a list of measured and predicted phases of these elements, in the same method. Most of those were relaxed by a learned potential and then loosely by DFT, which in a few left the potential's cell as it was.", "In our tests the cohesive energies of 22 transition metals missed by 0.4 eV per atom on average, and a compound carries its elements' errors in proportion.", "The states at the Fermi level are averaged over about 0.1 eV.", "A label such as K1 counts that element's sites, in the structure's order.", "The formation energy is relative to bcc K, fcc Au and tetragonal In.", "Our list of phases has no other structure of this formula, so none was compared."], "values": {"formation_energy_eV_per_atom": -0.38, "energy_above_hull_meV_per_atom": 0, "cohesive_energy_eV_per_atom": 2.83, "band_gap_eV": 0.0, "states_at_fermi_level_per_eV_per_atom": 0.28, "unenhanced_sommerfeld_coefficient_mJ_per_K2_per_mol_of_atoms": 0.66, "density_g_per_cm3": 8.65, "volume_Å3_per_atom": 25.96, "magnetic_order": "none", "formation_energy_with_spin_orbit_eV_per_atom": -0.372, "band_gap_with_spin_orbit_eV": 0.0, "states_at_fermi_level_with_spin_orbit_per_eV_per_atom": 0.29, "dimensions_of_bonding": 3, "is_polar": false, "nearest_neighbours_Å": {"Au–In": 2.68, "Au–Au": 2.79, "K–Au": 3.31, "K–K": 3.53}, "neighbours": {"K1": "4 K (2 at 3.54 and 2 at 3.83 Å), 6 Au (4 at 3.55 and 2 at 3.56 Å) and 3 In (2 at 3.69 and 1 at 3.87 Å)", "K2": "10 Au at 3.31 to 3.70 Å, 4 K (2 at 3.53, 1 at 3.83 and 1 at 4.01 Å) and 1 In at 3.70 Å", "Au1": "6 Au (4 at 2.83 and 2 at 2.89 Å) and 6 K (4 at 3.44 and 2 at 3.63 Å) [icosahedron]", "Au2": "6 Au (2 at 2.79, 2 at 2.80 and 2 at 2.83 Å) and 4 K (2 at 3.45 and 2 at 3.48 Å)", "Au3": "1 In at 2.68 Å, 3 Au (2 at 2.80 and 1 at 2.89 Å) and 6 K at 3.31 to 3.70 Å", "In": "2 Au at 2.68 Å (101° apart), 2 In at 3.15 Å and 5 K (2 at 3.69, 2 at 3.70 and 1 at 3.87 Å)"}, "lowest_mixture_of_other_formulas": [{"formula": "K2Au3In", "space_group": "Pmma", "share_of_atoms": 0.5, "formation_energy_eV_per_atom": -0.396, "structure_is_from": "OQMD"}, {"formula": "K4Au8In", "space_group": "C2/m", "share_of_atoms": 0.361, "formation_energy_eV_per_atom": -0.355, "structure_is_by_analogy": true}, {"formula": "K2Au3", "space_group": "Immm", "share_of_atoms": 0.139, "formation_energy_eV_per_atom": -0.369, "structure_is_from": "the Materials Project"}], "energy_above_that_mixture_meV_per_atom": -3}, "measured": ["Measured at an unlisted temperature: a = 5.562 Å, b = 19.645 Å and c = 8.502 Å (Li et al., Inorganic Chemistry, 2009; COD 4302643). The relaxed volume is 0.6% larger. In the measured cell, the relaxed fractional coordinates put every atom within 0.05 Å of its measured place.", "Measured: volume 25.80 Å³/atom (293 K, diffraction)."], "structure": {"cell": {"a": 5.58, "b": 19.774, "c": 8.469}, "sites": [["K", "4e", 0, 0.25, 0.379], ["K", "8h", 0, 0.0869, 0.6222], ["Au", "4a", 0, 0, 0], ["Au", "8g", 0.25, 0.0631, 0.25], ["Au", "8h", 0, 0.145, 0.037], ["In", "4e", 0, 0.25, 0.8365]], "relaxed_in": "r²SCAN", "before_relaxation": {"source": "a measured one from the Crystallography Open Database", "space_group": "Imma", "cell": {"a": 5.562, "b": 19.645, "c": 8.502}, "sites": [["K", "4e", 0, 0.25, 0.3777], ["K", "8h", 0, 0.0879, 0.6253], ["Au", "4a", 0, 0, 0], ["Au", "8g", 0.25, 0.0655, 0.25], ["Au", "8h", 0, 0.1452, 0.0349], ["In", "4e", 0, 0.25, 0.8353]]}}, "notes_on_the_results": {"notes": ["The relaxed crystal is itself among the listed phases, one from the Materials Project, and the Materials Project or the COD lists a sample in its space group.", "No lower state came from starting with parallel spins.", "Its electrons could fill whole bands, but these overlap the next by at least 1.14 eV."]}, "run_times": {"relaxation_and_ground_state": ["r²SCAN single point, 2 runs (18 atoms): 20 s (80 k-points, light settings) and 26 s (24 k-points, spin-polarised) on 4 vCPUs (AMD EPYC).", "r²SCAN single point, 3 runs (18 atoms): from 11 s (80 k-points, spin-polarised, light settings) to 16 s (200 k-points) on 16 vCPUs (AMD EPYC), summing to 40 s.", "r²SCAN relaxation (18 atoms, 96 k-points, 5 steps): 22 s on 16 vCPUs (AMD EPYC).", "r²SCAN single point with band energies (18 atoms, 96 k-points, bands at 108 k-points): 26 s on 16 vCPUs (AMD EPYC).", "r²SCAN single point with density of states (18 atoms, 48 k-points, 384-point k-mesh for the density of states): 19 s on 16 vCPUs (AMD EPYC).", "r²SCAN+SOC single point with density of states (18 atoms, 48 k-points, 384-point k-mesh for the density of states): 59 s on 16 vCPUs (AMD EPYC).", "Together these used 47 vCPU-minutes."]}}